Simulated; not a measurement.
{"formula": "AsSBr", "space_group": "P2_1/c", "property": "lattice thermal conductivity", "of": {"temperature_K": 300}, "method": {"name": "the phonons' Boltzmann equation with three-phonon, four-phonon and isotope scattering, and wave-like tunnelling between branches, on forces from r²SCAN+rVV10", "program": "The DFT code, phono3py 4.13 and FourPhonon 1.3, with our own scripts for the force constants", "known_error": "In our test of r²SCAN+rVV10 near 300 K on 14 crystals of layers or chains, and none of molecules, it was typically a factor of 1.4 from the measured value, and mostly too high."}, "notes": ["The crystal is taken as perfectly ordered, and any mixing of its elements on one kind of site, as in a solid solution, would usually lower the conductivity, and greatly if their masses differ widely.", "The conductivity is a mean over directions, for the perfect lattice as it is at 0 K, whether or not that survives to this temperature.", "The force constants were fitted to the forces in 118 randomly displaced supercells, with Born charges found by perturbation theory with r²SCAN.", "Across weak bonds the value is the least sure: in three layered crystals, other random supercells moved it by 11 to 24%, and the ratio of the best direction to the worst by up to 37%.", "The strongest bonds set the cubic forces' share, which says little of a loosely held atom.", "The carriers' medians are weighted by the heat that each mode carries, and that of the free path needn't be the product of the other two. These medians follow whichever modes still carry the heat, so more scattering can raise them.", "The carriers' speed along a direction is only its part that way, and the figures that name no direction are of the mean.", "Branches are counted from the lowest at each wavevector.", "The phonons' mesh has 765 wavevectors, and a listed mode's share of the heat is that of all its equivalent wavevectors together. The modes nearest Γ also stand for the longer waves that the mesh misses, so their shares, and those of the lowest frequencies, depend on the mesh.", "Tunnelling between branches is in the conductivity, and is left out of the shares of the heat and of the medians.", "Wavevectors q are in the reciprocal axes of the conventional cell.", "The remaining notes are on the crystal's structure and ground state.", "The gap in r²SCAN+rVV10 is typically 20 to 30% too narrow, by our tests."], "values": {"conductivity_W_per_m_K": 1.0, "conductivity_by_axis_W_per_m_K": {"a": 0.58, "b": 1.5, "c": 1.0}, "principal_conductivities_W_per_m_K": [0.47, 1.1, 1.5], "isotopically_pure_conductivity_W_per_m_K": 1.0, "conductivity_in_100_nm_grains_W_per_m_K": 0.86, "conductivity_by_axis_within_one_100_nm_grain_W_per_m_K": {"a": 0.49, "b": 1.3, "c": 0.82}, "frequency_below_which_heat_is_carried_in_100_nm_grains_cm-1": {"50%": 37, "90%": 137}, "percent_of_heat_by_the_lowest_three_branches_in_100_nm_grains": 61, "lattice_thermal_diffusivity_mm2_per_s": 0.68, "isochoric_heat_capacity_MJ_per_m3_K": 1.48, "heat_carriers": {"median_free_path_nm": 9.7, "median_speed_km_per_s": 1.4, "median_lifetime_ps": 6.7, "percent_of_heat_capacity_that_carries_half_the_heat": 2.2}, "heat_carriers_along_the_best_direction": {"median_speed_km_per_s": 1.0, "median_lifetime_ps": 5.0, "percent_of_heat_capacity_that_carries_half_the_heat": 3.3}, "heat_carriers_along_the_worst_direction": {"median_speed_km_per_s": 0.87, "median_lifetime_ps": 8.5, "percent_of_heat_capacity_that_carries_half_the_heat": 0.65}, "frequency_below_which_heat_is_carried_cm-1": {"50%": 33, "90%": 94}, "percent_of_heat_by_frequency_cm-1": {"0 to 25": 35, "25 to 50": 39, "50 to 75": 12, "75 to 100": 5, "100 to 125": 0, "125 to 150": 1, "150 to 175": 1, "175 to 200": 1, "200 to 225": 2, "over 225": 4}, "percent_of_heat_by_branch": {"1": 21, "2": 24, "3": 21, "4": 7, "5": 5, "6": 4, "7 to 36": 18}, "modes_that_carry_the_most_heat": [{"branch": 3, "at": "q = (1/9, 0, −2/9)", "equivalent_wavevectors": 2, "frequency_cm-1": 18, "speed_km_per_s": 3.0, "lifetime_ps": 26, "percent_of_heat": 1.9}, {"branch": 3, "at": "q = (1/9, 1/17, −2/9)", "equivalent_wavevectors": 4, "frequency_cm-1": 21, "speed_km_per_s": 2.8, "lifetime_ps": 18, "percent_of_heat": 1.8}, {"branch": 3, "at": "q = (1/9, 0, −1/45)", "equivalent_wavevectors": 2, "frequency_cm-1": 14, "speed_km_per_s": 2.4, "lifetime_ps": 30, "percent_of_heat": 1.3}, {"branch": 3, "at": "q = (1/9, 1/17, −1/45)", "equivalent_wavevectors": 4, "frequency_cm-1": 18, "speed_km_per_s": 2.6, "lifetime_ps": 15, "percent_of_heat": 1.3}, {"branch": 3, "at": "q = (0, 0, 1/5)", "equivalent_wavevectors": 2, "frequency_cm-1": 21, "speed_km_per_s": 2.8, "lifetime_ps": 20, "percent_of_heat": 1.2}, {"branch": 2, "at": "q = (0, 1/17, 0)", "equivalent_wavevectors": 2, "frequency_cm-1": 9, "speed_km_per_s": 2.0, "lifetime_ps": 46, "percent_of_heat": 1.1}, {"branch": 2, "at": "q = (1/9, 0, −2/9)", "equivalent_wavevectors": 2, "frequency_cm-1": 10, "speed_km_per_s": 1.8, "lifetime_ps": 44, "percent_of_heat": 1.1}, {"branch": 3, "at": "q = (0, 1/17, 1/5)", "equivalent_wavevectors": 4, "frequency_cm-1": 25, "speed_km_per_s": 2.5, "lifetime_ps": 14, "percent_of_heat": 1.1}], "heat_capacity_weighted_anharmonic_linewidth_percent_of_frequency": 2.0, "cubic_forces_at_classical_thermal_displacements_percent_of_harmonic": 16, "four_phonon_percent_of_heat_carrying_phonons_scattering": 12, "tunnelling_percent_of_conductivity": 7}, "structure": {"cell": {"a": 8.374, "b": 4.098, "c": 12.841, "beta": 134.98}, "sites": [["As", "4e", 0.0032, 0.1555, 0.3615], ["S", "4e", 0.2191, 0.0388, 0.3192], ["Br", "4e", 0.3052, 0.4824, 0.5789]], "relaxed_in": "r²SCAN+rVV10", "starting_structure": "a calculated one from the Open Quantum Materials Database"}, "ground_state": {"method": "r²SCAN+rVV10", "program": "dft", "energy_above_hull_meV_per_atom": 0, "magnetic_order": "none"}, "notes_on_the_results": {"notes": ["The direction of the lowest principal value lies 19° from the normal to b and c.", "The conductivity would be 17% higher without four-phonon scattering, and 6% lower in the relaxation-time approximation.", "Our own correction for the longest sound waves, which phono3py's mesh samples poorly, gives 9% of the conductivity.", "The grains' walls are taken to scatter every phonon. The conductivity in grains includes 0.07 W/(m K) of tunnelling, which was calculated again with the walls' scattering added to the modes' widths. The values by axis within one grain include tunnelling.", "Tunnelling isn't calculated again for the mean values without four-phonon scattering and with one isotope of each element, but is held at 0.07 W/(m K).", "By the fitted force constants, the lowest optical mode at Γ is 35 cm⁻¹, moving the atoms mostly along b, with 43% of its kinetic energy on Br, 40% on As and 17% on S; and the lowest mode of the waves that double the cell, at q = (1/2, 0, 1/2), is 23 cm⁻¹, moving the atoms mostly along b, with 43% of its kinetic energy on Br, 40% on As and 17% on S. Under 40 cm⁻¹ the fit can be off by tens of cm⁻¹, and can hide a weak instability. A mode can be low because its atoms are heavy, so these shares needn't show which atom is held most loosely.", "A separate calculation of its harmonic spectrum, by frozen waves, found no imaginary mode at its own wavevectors."]}, "run_times": {"this_property": ["Drawing of randomly displaced supercells: 1 s on 4 vCPUs (AMD EPYC).", "r²SCAN+rVV10 single point, 48 runs: from 12 s (48 atoms, 1 k-point) to 39 s (60 atoms, 1 k-point) on 4 vCPUs (Intel Xeon), summing to 16 min.", "r²SCAN+rVV10 single point, 74 runs: from 5 s (48 atoms, 3 k-points) to 24 s (60 atoms, 2×2×2 k-mesh) on 16 vCPUs, summing to 13 min.", "r²SCAN DFPT permittivity and Born charges with their ground state (12 atoms, 60 k-points, further k-points of its own for the field's response): 24 s on 16 vCPUs (Intel Xeon).", "phono3py and FourPhonon, phonon Boltzmann transport with three-phonon scattering and randomly sampled four-phonon processes, after a fit of force constants to given forces (12 atoms, 765 three-phonon q-points): 4.3 min on 16 vCPUs (Intel Xeon).", "Together these used 5.7 vCPU-hours."]}}